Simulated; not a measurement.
{"material": "amorphous Zr₇₆Y₂₄ oxide", "family": "amorphous high-κ oxides", "design": {"base": "Zr", "second": "Y", "second_percent": 24, "third": null, "third_percent": 0, "fourth": null, "fourth_percent": 0, "nitrogen": 0}, "nominal_atomic_percent": {"O": 65.28, "Y": 8.33, "Zr": 26.39}, "method": "One cell of this glass, which learned potentials quenched from the melt and DFT then relaxed. One cell's values scatter about the glass's. Springs kept the hot anions from pairing. So fast a quench leaves more disorder than a real glass has, and the composition may really crystallise or unmix. VASP then calculated the cells in r²SCAN+rVV10 at one k-point, without spin. A cell counts as relaxed if no force is over 0.15 eV/Å. A learned potential proposes how the ions follow a strain or a field, and directions in which it slides are pinned. That can leave one cell's modulus a fifth too high. The moduli are Voigt's averages, an upper bound. Neighbours are counted within 1.32 times the cation's usual distance to its three nearest anions, and their means are over the cations. The mean bond length averages each kind of bond's median. The formation energy is from the elements' crystals and molecules, whose runs had their own cutoff and k-meshes, with no correction. The electrons' responses are plain r²SCAN's. The spectrum is of independent electrons on a finer mesh, with the empty bands raised by HSE06's shift. Tauc's line is fitted where α is 30,000 to 200,000 per cm, and no gap is given where it ends well below the cells' lowest transitions. The index is at 633 nm, from ε∞ in a finite field, with that spectrum's dispersion.", "check_against_measurements": {"summary": "Against measurements on dense films and bulk glasses of oxides and oxynitrides, this method's mean error, and its root-mean-square error in a change, were: density 1% low and 5% (45 cases); Young's modulus 18% low and 21% (29 cases); index 1% high and 3% (34 cases); dielectric constant κ 3% low and 37% (76 cases); Tauc gap 13% low and 23% (31 cases, and 1 with no value). Over amorphous materials of all sorts, they were 1% high and 2% for 50 bond lengths, and 1% high and 13% for 53 coordination numbers. No formation energy or thermal conductivity was compared.", "properties": {"density": {"bar": "met", "least_change_taken_as_resolved": "12%"}, "Young's modulus": {"bar": "missed, with an error in a change of 21% (23% among films), against a bar of 11% and 64% for predicting no change", "least_change_taken_as_resolved": "26%"}, "refractive index": {"bar": "missed, with an error in a change of 4.1% among films, against a bar of 3.5% and 19% for predicting no change", "least_change_taken_as_resolved": "7%"}, "dielectric constant κ": {"bar": "missed, with an error in a change of 37% (45% among films), against a bar of 15% and 90% for predicting no change", "least_change_taken_as_resolved": "57%"}, "Tauc gap": {"bar": "missed, with an error in a change of 23%, against a bar of 9% and 39% for predicting no change", "least_change_taken_as_resolved": "26%"}, "mean bond length": {"bar": "missed, with an error in a change of 2.7% among films, against a bar of 2% and 22% for predicting no change", "least_change_taken_as_resolved": "4%"}, "mean coordination number": {"bar": "missed, with an error in a change of 13% (15% among films), against a bar of 10% and 69% for predicting no change", "least_change_taken_as_resolved": "17%"}}}, "known_limit": "In the comparison with measurements, five of nine films with much La or Zr had a calculated κ of 1.6 to 1.8 times the measured one, though two of LaLuO₃ had a third too little. So a rise in κ that comes from adding either may not be real.", "atoms_in_the_cell": {"O": 64, "Y": 8, "Zr": 26}, "density_g_per_cm3": 5.235, "youngs_modulus_gpa": 125.686, "mean_coordination": 6.559, "mean_bond_length_angstrom": 2.177, "formation_energy_ev_per_atom": -3.705, "static_dielectric_constant": 18.547, "refractive_index": 2.096, "tauc_gap_ev": 5.321, "bulk_modulus_gpa": 117.03, "shear_modulus_gpa": 47.572, "electronic_dielectric_constant": 4.25, "hse06_gap_between_levels_at_gamma_ev": 5.083, "failures": [], "structure_from_the_learned_potential": {"cubic_cell_side_angstrom": 10.958, "positions_angstrom": {"O": [[4.694, 8.65, 1.625], [10.369, 2.511, 2.858], [7.076, 3.497, 6.44], [4.07, 9.312, 7.537], [5.269, 5.19, 6.277], [6.787, 6.567, 4.695], [10.294, 10.212, 0.309], [0.528, 1.217, 4.764], [7.938, 8.648, 3.512], [8.151, 0.548, 5.7], [5.105, 5.289, 3.187], [1.337, 6.876, 10.681], [1.719, 10.184, 10.168], [1.934, 4.746, 1.199], [2.92, 6.427, 6.0], [7.285, 5.545, 1.563], [5.251, 8.768, 4.208], [6.527, 9.268, 6.552], [3.331, 3.91, 8.05], [2.664, 4.659, 4.03], [1.219, 8.315, 8.249], [7.833, 0.068, 0.519], [9.502, 7.335, 9.558], [4.831, 3.161, 4.762], [8.7, 4.863, 4.706], [4.387, 5.099, 0.35], [7.515, 8.321, 0.99], [10.592, 6.586, 5.805], [0.273, 4.936, 3.361], [0.916, 10.562, 6.814], [9.967, 5.018, 0.51], [7.86, 2.938, 0.607], [9.852, 9.696, 8.643], [2.215, 10.456, 2.336], [9.707, 2.628, 5.9], [5.238, 1.32, 7.17], [0.579, 4.08, 9.015], [9.434, 6.568, 2.801], [10.271, 7.912, 1.007], [2.439, 2.403, 2.51], [6.052, 6.891, 7.959], [5.265, 0.319, 1.65], [6.74, 9.231, 9.297], [5.816, 3.508, 9.246], [10.308, 10.414, 3.299], [8.356, 6.069, 6.992], [5.367, 3.007, 1.581], [7.992, 0.226, 3.03], [9.016, 8.678, 6.013], [2.909, 2.539, 10.552], [8.771, 3.874, 8.254], [4.63, 0.172, 9.631], [2.587, 1.171, 8.057], [10.581, 1.823, 10.815], [3.165, 10.722, 4.759], [1.054, 8.566, 5.055], [7.519, 0.714, 8.653], [2.579, 2.462, 5.591], [5.617, 0.4, 4.192], [7.403, 5.625, 9.918], [9.944, 1.638, 8.362], [7.593, 2.821, 3.474], [0.855, 4.247, 5.986], [1.732, 7.218, 2.921]], "Y": [[6.057, 7.236, 2.635], [5.876, 9.779, 0.193], [9.101, 4.294, 2.523], [7.998, 8.019, 8.029], [2.404, 4.939, 10.045], [0.83, 1.966, 6.982], [4.93, 7.533, 6.214], [1.594, 1.051, 0.664]], "Zr": [[1.197, 3.133, 3.891], [0.613, 6.283, 1.622], [8.161, 1.973, 7.205], [4.231, 10.121, 2.952], [9.436, 1.289, 4.143], [4.295, 1.352, 5.417], [3.407, 4.395, 6.053], [8.97, 9.693, 1.807], [10.918, 8.795, 6.767], [9.969, 3.538, 9.941], [8.614, 6.69, 0.337], [7.059, 9.984, 4.747], [1.253, 10.344, 4.118], [3.709, 4.154, 2.151], [9.789, 4.668, 6.44], [6.454, 4.436, 4.635], [5.786, 10.458, 8.07], [8.777, 7.026, 4.651], [6.757, 5.02, 7.94], [6.877, 1.645, 1.882], [6.265, 4.328, 0.168], [1.377, 6.353, 4.669], [0.191, 8.535, 10.156], [2.411, 10.124, 8.304], [4.11, 2.205, 9.035], [9.28, 0.316, 9.81]]}}, "structure_relaxed_by_dft": {"cubic_cell_side_angstrom": 10.921, "positions_angstrom": {"O": [[4.646, 8.623, 1.642], [10.315, 2.498, 2.839], [7.085, 3.527, 6.406], [4.099, 9.255, 7.506], [5.241, 5.191, 6.264], [6.752, 6.531, 4.679], [10.313, 10.218, 0.357], [0.497, 1.234, 4.763], [7.898, 8.625, 3.52], [8.124, 0.538, 5.722], [5.1, 5.219, 3.16], [1.372, 6.883, 10.623], [1.706, 10.234, 10.061], [1.918, 4.718, 1.137], [2.904, 6.413, 5.948], [7.258, 5.517, 1.555], [5.225, 8.728, 4.215], [6.526, 9.211, 6.564], [3.3, 3.853, 7.975], [2.664, 4.653, 3.962], [1.265, 8.29, 8.217], [7.819, 0.066, 0.557], [9.511, 7.303, 9.529], [4.816, 3.106, 4.862], [8.69, 4.849, 4.684], [4.373, 5.077, 0.309], [7.474, 8.292, 1.006], [10.542, 6.564, 5.82], [0.27, 4.944, 3.309], [0.906, 10.528, 6.778], [9.952, 5.015, 0.505], [7.866, 2.939, 0.575], [9.852, 9.658, 8.627], [2.188, 10.423, 2.363], [9.646, 2.618, 5.91], [5.474, 1.341, 7.169], [0.53, 4.104, 8.92], [9.363, 6.566, 2.764], [10.248, 7.904, 0.997], [2.421, 2.399, 2.451], [5.999, 6.878, 7.983], [5.26, 0.312, 1.699], [6.764, 9.199, 9.311], [5.794, 3.49, 9.2], [10.245, 10.38, 3.323], [8.295, 6.057, 6.958], [5.343, 2.97, 1.528], [7.928, 0.228, 3.062], [8.975, 8.654, 6.006], [2.832, 2.472, 10.409], [8.696, 3.848, 8.243], [4.592, 0.149, 9.589], [2.853, 1.116, 7.67], [10.546, 1.848, 10.781], [3.124, 10.65, 4.803], [1.01, 8.515, 5.038], [7.508, 0.716, 8.728], [2.521, 2.474, 5.491], [5.537, 0.397, 4.288], [7.398, 5.617, 9.879], [9.912, 1.627, 8.335], [7.553, 2.819, 3.461], [0.839, 4.242, 5.908], [1.739, 7.212, 2.9]], "Y": [[6.02, 7.199, 2.633], [5.838, 9.738, 0.221], [9.074, 4.296, 2.511], [7.976, 7.973, 8.031], [2.381, 4.937, 9.949], [0.839, 1.978, 6.955], [4.918, 7.501, 6.191], [1.544, 1.025, 0.681]], "Zr": [[1.181, 3.128, 3.847], [0.631, 6.278, 1.592], [8.067, 1.956, 7.216], [4.193, 10.093, 2.989], [9.38, 1.306, 4.167], [4.21, 1.307, 5.568], [3.388, 4.378, 5.985], [8.944, 9.661, 1.834], [10.863, 8.744, 6.769], [9.903, 3.542, 9.909], [8.593, 6.683, 0.354], [7.015, 9.968, 4.756], [1.222, 10.31, 4.15], [3.682, 4.126, 2.099], [9.734, 4.646, 6.443], [6.432, 4.395, 4.621], [5.812, 10.408, 8.069], [8.735, 7.004, 4.647], [6.708, 5.011, 7.912], [6.872, 1.637, 1.863], [6.263, 4.317, 0.162], [1.35, 6.337, 4.647], [0.215, 8.535, 10.12], [2.44, 10.072, 8.216], [4.137, 2.186, 8.971], [9.271, 0.324, 9.801]]}}, "run_times": ["melt and quench on the learned potential PET-MAD-S 1.6 (with VASP's single points, to correct its pressure), 6 runs (98 atoms): 3,206 to 6,811 s each on 4 vCPUs (Intel Xeon).", "r²SCAN+rVV10 relaxation in VASP, 6 runs (98 atoms): 372 to 3,156 s each on 16 vCPUs (AMD EPYC, Intel Xeon).", "r²SCAN response to a field in VASP, 4 runs (98 atoms): 1,116 to 2,721 s each on 16 vCPUs (AMD EPYC, Intel Xeon).", "r²SCAN+rVV10 force constants in VASP, 4 runs (98 atoms): 499 to 689 s each on 16 vCPUs (AMD EPYC, Intel Xeon).", "r²SCAN+rVV10 elastic constants in VASP, 6 runs (98 atoms): 729 to 1,443 s each on 16 vCPUs (AMD EPYC, Intel Xeon).", "HSE06 levels in VASP, 4 runs (98 atoms): 281 to 346 s each on 16 vCPUs (AMD EPYC).", "r²SCAN optical spectrum in VASP, 4 runs (98 atoms): 535 to 1,282 s each on 16 vCPUs (AMD EPYC, Intel Xeon)."]}